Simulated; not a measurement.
{"title": "Infrared bands before and after a step. Next cycle's ligand exchange, on α-cristobalite SiO₂(101) with 4.9 single silanols per nm²: first AlMe₃ monomer binds at O–H and loses Me as CH₄; then H₂O replaces the grafted group's Me with OH, releasing CH₄ (twice); and in this step Hf(NMe₂)₄ binds at the grafted group's O–H and loses NMe₂ as HNMe₂", "sort": "next cycle's ligand exchange", "process": "Steps of this sort occur in a precursor's half-cycle of atomic layer deposition. These molecules and this surface are one of many combinations that were calculated for comparison, and need not be a working process.", "equation": "Al–O–H* + Hf(NMe₂)₄ → Al–O–Hf(NMe₂)₃* + HNMe₂", "notation": "A star marks what is bound to the surface. The atoms before a grafted atom count the surface's hydrogens that its ligands have taken, and it may be bonded to more. Me is methyl and NMe₂ is dimethylamido.", "surface": "α-cristobalite SiO₂(101) with 4.9 single silanols per nm², carrying the product of O–H* + AlMe₃ → O–AlMe₂* + CH₄, and then of O–AlMe₂* + H₂O → O–AlMe(OH)* + CH₄, and then of O–AlMe(OH)* + H₂O → O–Al(OH)₂* + CH₄. Its Al atom is bonded to one O and one OH of the face's own", "molecules": ["AlMe₃, trimethylaluminium (TMA)", "H₂O, water", "Hf(NMe₂)₄, tetrakis(dimethylamido)hafnium (TDMAH)", "HNMe₂, dimethylamine"], "series": [{"series": "on α-cristobalite SiO₂(101) with 4.9 single silanols per nm²: first AlMe₃ monomer binds at O–H and loses Me as CH₄; then H₂O replaces the grafted group's Me with OH, releasing CH₄ (twice); and in this step M(NMe₂)₄ binds at the grafted group's O–H and loses NMe₂ as HNMe₂", "what_changes": "the central atom M", "here": "Hf"}, {"series": "on α-cristobalite SiO₂(101) with 4.9 single silanols per nm²: first AlMe₃ monomer binds at O–H and loses Me as CH₄; then H₂O replaces the grafted group's Me with OH, releasing CH₄ (twice); and in this step HfL₄ binds at the grafted group's O–H and loses L as HL", "what_changes": "the ligand L", "here": "NMe₂"}, {"series": "on α-cristobalite SiO₂(101) with 4.9 single silanols per nm², at a grafted M–OH: Hf(NMe₂)₄ binds at O–H and loses NMe₂ as HNMe₂", "what_changes": "the hydroxide or amide that is grafted beneath", "here": "Al(OH)₂"}], "method": {"structures": "The slab was cut from the bulk crystal, with two sheets of tetrahedra. Its lowest layers are held at the bulk's places, and their cut bonds are capped with H. Its top was annealed with the learned potential PET-MAD-S 1.6, and r²SCAN+rVV10 then chose among several forms. The cell has r²SCAN+rVV10's own lattice constants. A learned potential (or in a few steps a rule) proposed the step's product, and r²SCAN+rVV10 in our DFT code relaxed it and the surface before the step. Lower forms may exist. The periodic cell is 12.86 by 12.86 Å at 99°, with about 10 Å of vacuum along z. For this record each method relaxed all but the 40 held atoms again, in that same cell, by our quasi-Newton optimiser on VASP's forces, to 0.015 eV/Å unless a doubt says otherwise.", "dft": "Plane-wave PAW DFT in VASP 6.6.1, with a cutoff of 520 eV, the Γ point alone, Gaussian smearing of 0.01 eV, a dipole correction, and no spin unless a note says so. A value is r²SCAN+rVV10's unless it names another method.", "vibrations": "Each method's force constants are from central differences of its forces, at ±0.03 Å, or ±0.015 Å for an H on C, N, O, F or another H. Only the atoms whose positions are listed move: the added and the reacting groups, some other groups whose bond to H the step stretches, shortens or turns, and some of the atoms that hold them. The others are held in place, and atoms that a translation of the slab relates share their constants.", "bands": "A band gathers nearby modes with one assignment, and gives their summed intensity and their mean wavenumber, weighted by the intensities of r²SCAN+rVV10's modes. Another method's modes, and those with every moving H replaced by D, are matched by overlap, and left out where that is poor. Modes under 300 cm⁻¹ aren't given, nor the slab's own, nor most that are dark because like groups move out of phase. A band's coupling is the kinetic energy that the held neighbours would have as free masses, as a share of its own. It's stated from 4%, where the band is less sure, and the band is left out from 8%, or from 30% for a ligand's own motion. Some that are given still lie among the slab's own phonons, and would mix with them.", "assignments": "Our code makes the assignments, by each bond's share of the potential energy and the bends' kinetic energies. Shares are rough for bends, and for bonds in a ring or a bridge, so a name with a share under half is unsure too. “On” lists a group's bonded neighbours, and a dash says nothing of a bond's order. Symmetric and antisymmetric compare a bridge's bonds to like atoms, and otherwise the like bonds of the atom that is named first. A skeletal bend changes the directions of the named atom's bonds to heavy atoms. Its share is scaled down above 1100 cm⁻¹, where such motion is mostly recoil. A group is called hydrogen-bonded if its H points towards a C, N, O or F within 2.2 Å, and weakly so within 2.6 Å. Those limits are 2.3 and 2.9 Å for a heavier chalcogen or halogen, and 1.8 and 2.05 Å for a hydride. A force constant is the Cartesian one between the bond's two atoms, along the bond, and not a valence one.", "intensities": "An intensity is the usual double-harmonic one, per mole of cells, for only the named directions of the field. The normal one is from the slope of the whole cell's dipole, so it includes the slab's screening, and is that for a field in the vacuum. That slope is found from the forces in fields of ±0.1 V/Å in PBEsol, and otherwise from the displacements. The in-plane one sums both directions, from PBEsol's Born charges by perturbation theory, with no dipole correction. These are rough on so few k-points, and what their sum misses zero by is taken off the slab's own heavy atoms. No in-plane one is given for a structure with spin, a gap under 0.5 eV or Born charges that failed our checks, where a band that looks weak may be strong for a field along the surface.", "anharmonicity": "“With anharmonicity” is an estimate for stretches of H, which takes each bond as a Morse oscillator whose exponent is from DFT's forces at ±0.06 Å, with one exponent for all of a carbon's H. It's rough for hydrogen-bonded groups."}, "known_errors": ["Against 27 measured bands of groups on oxides and nitrides, mostly as powders or films, r²SCAN+rVV10's wavenumbers (with anharmonicity for stretches of H, and otherwise harmonic) are a median 1.5% off, or 27 cm⁻¹, with 11 too high. 25 are within 6%, and the worst is 9% off. Of 24 differences of 20 cm⁻¹ or more between like bands, 19 have the right sign, and their median error is 60%. 2 more measured bands couldn't be matched with a calculated one. 1 hadn't finished, and couldn't turn the verdict. That missed our marks, which were a median of 2.5%, nine in ten within 6%, four signs in five, and differences to 50%.", "Intensities weren't checked on surfaces. In 21 measured bands of 8 small gases, r²SCAN+rVV10's are a median 18% off, and lie between 0.7 and 1.6 times the measured ones, which are themselves unsure by 10 to 20%.", "The former's intensities of over 10 km/mol changed by a median of under 1% (at most 87%).", "The former's intensities of over 10 km/mol changed by a median 3% (at most 25%).", "Wavenumbers are unscaled, and are for this one structure at rest, with its periodic images moving in phase. Overtones, Fermi resonances, line widths, temperature, other conformers and sites, and coupling to groups that are held are all left out."], "before_the_step": {"moving_atoms": "AlSi₄H₅O₆", "modes_given": "16 of 48", "bands": [{"assignment": "O–H stretch of OH on Al", "at": "O112 O114", "modes": 2, "harmonic_per_cm": {"r²SCAN+rVV10": 3887, "rev-vdW-DF2": 3761, "PBEsol": 3784}, "range_per_cm": [3880, 3895], "with_anharmonicity_per_cm": 3703, "harmonic_with_D_per_cm": 2831, "bond_Å": {"r²SCAN+rVV10": 0.956, "rev-vdW-DF2": 0.967, "PBEsol": 0.967}, "force_constant_eV_per_Å2": 52.0}, {"assignment": "O–H stretch of weakly hydrogen-bonded OH on Si", "at": "O97", "modes": 1, "harmonic_per_cm": {"r²SCAN+rVV10": 3773, "rev-vdW-DF2": 3652, "PBEsol": 3654}, "with_anharmonicity_per_cm": 3581, "harmonic_with_D_per_cm": 2748, "bond_Å": {"r²SCAN+rVV10": 0.964, "rev-vdW-DF2": 0.974, "PBEsol": 0.975}, "force_constant_eV_per_Å2": 48.9, "hydrogen_bond": "2.52 Å from H to O"}, {"assignment": "O–H stretch of weakly hydrogen-bonded OH on Al and Si", "at": "O104", "modes": 1, "harmonic_per_cm": {"r²SCAN+rVV10": 3592, "rev-vdW-DF2": 3426, "PBEsol": 3304}, "with_anharmonicity_per_cm": 3394, "harmonic_with_D_per_cm": 2615, "bond_Å": {"r²SCAN+rVV10": 0.976, "rev-vdW-DF2": 0.989, "PBEsol": 0.997}, "force_constant_eV_per_Å2": 43.8, "hydrogen_bond": "2.33 Å from H to O"}, {"assignment": "O–H stretch of hydrogen-bonded OH on Si", "at": "O105", "modes": 1, "harmonic_per_cm": {"r²SCAN+rVV10": 3226, "rev-vdW-DF2": 3080, "PBEsol": 2945}, "with_anharmonicity_per_cm": 2943, "harmonic_with_D_per_cm": 2358, "bond_Å": {"r²SCAN+rVV10": 0.991, "rev-vdW-DF2": 1.004, "PBEsol": 1.014}, "force_constant_eV_per_Å2": 36.9, "hydrogen_bond": "1.73 Å from H to O"}, {"assignment": "bend of OH on Al and Si", "at": "O104", "share_percent": 66, "modes": 1, "harmonic_per_cm": {"r²SCAN+rVV10": 1145, "rev-vdW-DF2": 1141, "PBEsol": 1165}}, {"assignment": "Si–O stretch of O on Al and Si", "at": "O98", "share_percent": 58, "mixed_with": "Al–O stretch of O on Al and Si (20%)", "modes": 1, "harmonic_per_cm": {"r²SCAN+rVV10": 1114, "rev-vdW-DF2": 1080, "PBEsol": 1095}, "harmonic_with_D_per_cm": 1121, "bond_Å": {"r²SCAN+rVV10": 1.589, "rev-vdW-DF2": 1.6, "PBEsol": 1.596}, "force_constant_eV_per_Å2": 32.1}, {"assignment": "bend of OH on Si", "at": "O105", "modes": 1, "harmonic_per_cm": {"r²SCAN+rVV10": 1082, "rev-vdW-DF2": 1074, "PBEsol": 1098}, "harmonic_with_D_per_cm": 801}, {"assignment": "Si–O stretch of OH on Si", "at": "O105", "modes": 1, "harmonic_per_cm": {"r²SCAN+rVV10": 973, "rev-vdW-DF2": 941, "PBEsol": 956}, "harmonic_with_D_per_cm": 972, "bond_Å": {"r²SCAN+rVV10": 1.61, "rev-vdW-DF2": 1.624, "PBEsol": 1.619}, "force_constant_eV_per_Å2": 29.0}, {"assignment": "Si–O stretch of OH on Si", "at": "O97", "share_percent": 76, "mixed_with": "motion of the slab's own bonds (18%)", "modes": 1, "harmonic_per_cm": {"r²SCAN+rVV10": 927, "rev-vdW-DF2": 895, "PBEsol": 891}, "bond_Å": {"r²SCAN+rVV10": 1.634, "rev-vdW-DF2": 1.65, "PBEsol": 1.651}, "force_constant_eV_per_Å2": 25.4}, {"assignment": "torsion of OH on Si", "at": "O105", "share_percent": 65, "mixed_with": "bend of OH on Al (23%)", "modes": 1, "harmonic_per_cm": {"r²SCAN+rVV10": 911, "rev-vdW-DF2": 906, "PBEsol": 962}}, {"assignment": "antisymmetric Al–O stretch of OH on Al", "at": "O112 O114", "share_percent": 53, "mixed_with": "bend of OH on Si (16%)", "modes": 1, "harmonic_per_cm": {"r²SCAN+rVV10": 865, "rev-vdW-DF2": 847, "PBEsol": 852}, "bond_Å": {"r²SCAN+rVV10": 1.723, "rev-vdW-DF2": 1.735, "PBEsol": 1.731}, "force_constant_eV_per_Å2": 20.6}, {"assignment": "bend of OH on Si", "at": "O97", "share_percent": 31, "mixed_with": "antisymmetric Al–O stretch of OH on Al (29%)", "coupling_percent": 4, "modes": 1, "harmonic_per_cm": {"r²SCAN+rVV10": 840, "rev-vdW-DF2": 818, "PBEsol": 823}}, {"assignment": "Si–O stretch of OH on Al and Si", "at": "O104", "share_percent": 79, "coupling_percent": 4, "modes": 1, "harmonic_per_cm": {"r²SCAN+rVV10": 824, "rev-vdW-DF2": 793, "PBEsol": 807}, "harmonic_with_D_per_cm": 790, "bond_Å": {"r²SCAN+rVV10": 1.69, "rev-vdW-DF2": 1.705, "PBEsol": 1.698}, "force_constant_eV_per_Å2": 17.6}, {"assignment": "symmetric Al–O stretch of OH on Al", "at": "O112 O114", "share_percent": 34, "mixed_with": "Al–O stretch of O on Al and Si (17%); bend of OH on Al (16%)", "coupling_percent": 5, "modes": 1, "harmonic_per_cm": {"r²SCAN+rVV10": 793, "rev-vdW-DF2": 771, "PBEsol": 775}, "harmonic_with_D_per_cm": 770, "bond_Å": {"r²SCAN+rVV10": 1.726, "rev-vdW-DF2": 1.74, "PBEsol": 1.737}, "force_constant_eV_per_Å2": 20.2}, {"assignment": "bend of OH on Al", "at": "O114", "share_percent": 60, "coupling_percent": 7, "modes": 1, "harmonic_per_cm": {"r²SCAN+rVV10": 703, "rev-vdW-DF2": 688, "PBEsol": 692}, "normal_intensity_km_per_mol": {"r²SCAN+rVV10": 0.1, "rev-vdW-DF2": 1.1, "PBEsol": 0.5}}], "strongest_left_out_for_their_coupling": ["torsion of OH on Al", "symmetric Al–O stretch of OH on Al", "bend of OH on Al and Si", "torsion of OH on Si", "skeletal bend at Al on four O", "Al–O stretch of OH on Al and Si"], "positions_Å": "Si73 4.87 7.48 11.12; Si74 1.26 10.62 11.11; Si81 5.03 12.26 11.40; Si82 1.28 15.42 11.56; O97 4.95 8.36 12.50; O98 1.62 11.24 12.52; H101 5.04 10.63 13.01; O104 4.61 11.49 12.84; O105 0.94 14.76 12.98; H108 1.57 14.16 13.45; Al111 2.88 11.47 13.67; O112 2.63 13.07 14.27; H113 3.16 13.46 14.97; O114 3.32 10.11 14.61; H115 4.31 8.26 13.20; H116 2.75 9.71 15.27"}, "after_the_step": {"moving_atoms": "AlHfSi₄C₆H₂₂N₃O₆", "modes_given": "73 of 129", "bands": [{"assignment": "O–H stretch of OH on Al", "at": "O112", "modes": 1, "harmonic_per_cm": {"r²SCAN+rVV10": 3880}, "with_anharmonicity_per_cm": 3695, "harmonic_with_D_per_cm": 2826, "bond_Å": {"r²SCAN+rVV10": 0.957}, "force_constant_eV_per_Å2": 51.8}, {"assignment": "O–H stretch of hydrogen-bonded OH on Al and Si", "at": "O104", "modes": 1, "harmonic_per_cm": {"r²SCAN+rVV10": 3363}, "with_anharmonicity_per_cm": 3129, "harmonic_with_D_per_cm": 2451, "normal_intensity_km_per_mol": {"r²SCAN+rVV10": 0.2}, "bond_Å": {"r²SCAN+rVV10": 0.988}, "force_constant_eV_per_Å2": 39.1, "hydrogen_bond": "2.07 Å from H to O"}, {"assignment": "O–H stretch of hydrogen-bonded OH on Si", "at": "O105", "modes": 1, "harmonic_per_cm": {"r²SCAN+rVV10": 3160}, "with_anharmonicity_per_cm": 2866, "harmonic_with_D_per_cm": 2309, "bond_Å": {"r²SCAN+rVV10": 0.994}, "force_constant_eV_per_Å2": 35.3, "hydrogen_bond": "1.67 Å from H to O"}, {"assignment": "antisymmetric C–H stretch of CH₃ on N", "at": "C127 C129 C136 C138 C145 C147", "modes": 10, "harmonic_per_cm": {"r²SCAN+rVV10": 3019}, "range_per_cm": [2998, 3096], "with_anharmonicity_per_cm": 2889, "harmonic_with_D_per_cm": 2235, "normal_intensity_km_per_mol": {"r²SCAN+rVV10": 110}, "bond_Å": {"r²SCAN+rVV10": 1.097}, "force_constant_eV_per_Å2": 28.7}, {"assignment": "antisymmetric C–H stretch of CH₃ on N", "at": "C145 C147", "modes": 2, "harmonic_per_cm": {"r²SCAN+rVV10": 2969}, "range_per_cm": [2969, 2980], "with_anharmonicity_per_cm": 2840, "harmonic_with_D_per_cm": 2199, "normal_intensity_km_per_mol": {"r²SCAN+rVV10": 6.9}, "bond_Å": {"r²SCAN+rVV10": 1.101}, "force_constant_eV_per_Å2": 27.3}, {"assignment": "symmetric C–H stretch of CH₃ on N", "at": "C127 C129 C136 C138 C145 C147", "modes": 6, "harmonic_per_cm": {"r²SCAN+rVV10": 2939}, "range_per_cm": [2930, 2955], "with_anharmonicity_per_cm": 2809, "harmonic_with_D_per_cm": 2110, "normal_intensity_km_per_mol": {"r²SCAN+rVV10": 160}, "bond_Å": {"r²SCAN+rVV10": 1.1}, "force_constant_eV_per_Å2": 27.7}, {"assignment": "O–H stretch of hydrogen-bonded OH on Si", "at": "O97", "modes": 1, "harmonic_per_cm": {"r²SCAN+rVV10": 2020}, "harmonic_with_D_per_cm": 1507, "bond_Å": {"r²SCAN+rVV10": 1.062}, "force_constant_eV_per_Å2": 16.1, "hydrogen_bond": "1.55 Å from H to N"}, {"assignment": "antisymmetric deformation of CH₃ on N", "at": "C127 C129 C136 C138 C145 C147", "modes": 12, "harmonic_per_cm": {"r²SCAN+rVV10": 1476}, "range_per_cm": [1451, 1510], "harmonic_with_D_per_cm": 1061, "normal_intensity_km_per_mol": {"r²SCAN+rVV10": 30}}, {"assignment": "umbrella of CH₃ on N", "at": "C127 C129 C136 C138 C145 C147", "modes": 6, "harmonic_per_cm": {"r²SCAN+rVV10": 1450}, "range_per_cm": [1425, 1456], "harmonic_with_D_per_cm": 1096, "normal_intensity_km_per_mol": {"r²SCAN+rVV10": 17}}, {"assignment": "bend of OH on Si", "at": "O97", "modes": 1, "harmonic_per_cm": {"r²SCAN+rVV10": 1379}, "harmonic_with_D_per_cm": 997}, {"assignment": "rock of CH₃ on N", "at": "C127 C129 C136 C138 C145 C147", "share_percent": 68, "mixed_with": "antisymmetric deformation of CH₃ on N (15%)", "modes": 3, "harmonic_per_cm": {"r²SCAN+rVV10": 1280}, "range_per_cm": [1254, 1282], "normal_intensity_km_per_mol": {"r²SCAN+rVV10": 37}}, {"assignment": "bend of OH on Al and Si", "at": "O104", "modes": 1, "harmonic_per_cm": {"r²SCAN+rVV10": 1225}, "harmonic_with_D_per_cm": 927}, {"assignment": "torsion of OH on Si", "at": "O97", "share_percent": 43, "mixed_with": "rock of CH₃ on N (32%)", "modes": 1, "harmonic_per_cm": {"r²SCAN+rVV10": 1195}}, {"assignment": "antisymmetric N–C stretch of CH₃ on N", "at": "C127 C129 C145 C147", "modes": 2, "harmonic_per_cm": {"r²SCAN+rVV10": 1164}, "range_per_cm": [1163, 1177], "harmonic_with_D_per_cm": 1159, "bond_Å": {"r²SCAN+rVV10": 1.45}, "force_constant_eV_per_Å2": 20.5}, {"assignment": "rock of CH₃ on N", "at": "C127 C129 C136 C138 C145 C147", "share_percent": 73, "mixed_with": "antisymmetric N–C stretch of CH₃ on N (14%)", "modes": 10, "harmonic_per_cm": {"r²SCAN+rVV10": 1128}, "range_per_cm": [1064, 1151], "harmonic_with_D_per_cm": 889}, {"assignment": "bend of OH on Si", "at": "O105", "modes": 1, "harmonic_per_cm": {"r²SCAN+rVV10": 1117}, "harmonic_with_D_per_cm": 826}, {"assignment": "Si–O stretch of O on Al and Si", "at": "O98", "share_percent": 72, "mixed_with": "Al–O stretch of O on Al and Si (25%)", "modes": 1, "harmonic_per_cm": {"r²SCAN+rVV10": 1108}, "harmonic_with_D_per_cm": 1110, "bond_Å": {"r²SCAN+rVV10": 1.592}, "force_constant_eV_per_Å2": 31.3}, {"assignment": "Si–O stretch of OH on Si", "at": "O97 O105", "modes": 2, "harmonic_per_cm": {"r²SCAN+rVV10": 973}, "range_per_cm": [960, 977], "harmonic_with_D_per_cm": 969, "bond_Å": {"r²SCAN+rVV10": 1.614}, "force_constant_eV_per_Å2": 27.7}, {"assignment": "symmetric N–C stretch of CH₃ on N", "at": "C127 C129 C145 C147", "share_percent": 60, "modes": 2, "harmonic_per_cm": {"r²SCAN+rVV10": 970}, "range_per_cm": [969, 994], "harmonic_with_D_per_cm": 838, "bond_Å": {"r²SCAN+rVV10": 1.45}, "force_constant_eV_per_Å2": 20.4}, {"assignment": "Al–O stretch of O on Al and Hf", "at": "O114", "share_percent": 40, "mixed_with": "symmetric N–C stretch of CH₃ on N (27%); Hf–O stretch of O on Al and Hf (20%)", "modes": 1, "harmonic_per_cm": {"r²SCAN+rVV10": 953}, "bond_Å": {"r²SCAN+rVV10": 1.708}, "force_constant_eV_per_Å2": 19.9}, {"assignment": "torsion of OH on Si", "at": "O105", "share_percent": 58, "mixed_with": "bend of OH on Al (16%)", "modes": 1, "harmonic_per_cm": {"r²SCAN+rVV10": 936}, "normal_intensity_km_per_mol": {"r²SCAN+rVV10": 0.8}}, {"assignment": "symmetric N–C stretch of CH₃ on N", "at": "C136 C138", "share_percent": 64, "modes": 1, "harmonic_per_cm": {"r²SCAN+rVV10": 928}, "bond_Å": {"r²SCAN+rVV10": 1.466}, "force_constant_eV_per_Å2": 18.8}, {"assignment": "Si–O stretch of OH on Al and Si", "at": "O104", "share_percent": 65, "mixed_with": "Al–O stretch of OH on Al (19%)", "coupling_percent": 6, "modes": 1, "harmonic_per_cm": {"r²SCAN+rVV10": 819}, "harmonic_with_D_per_cm": 803, "bond_Å": {"r²SCAN+rVV10": 1.696}, "force_constant_eV_per_Å2": 16.5}, {"assignment": "Al–O stretch of OH on Al", "at": "O112", "share_percent": 37, "mixed_with": "Si–O stretch of OH on Al and Si (20%)", "modes": 1, "harmonic_per_cm": {"r²SCAN+rVV10": 795}, "harmonic_with_D_per_cm": 781, "bond_Å": {"r²SCAN+rVV10": 1.729}, "force_constant_eV_per_Å2": 19.5}, {"assignment": "Hf–N stretch of N on two C and Hf", "at": "N128 N146", "share_percent": 46, "mixed_with": "rock of CH₃ on N (31%); symmetric N–C stretch of CH₃ on N (18%)", "modes": 2, "harmonic_per_cm": {"r²SCAN+rVV10": 539}, "harmonic_with_D_per_cm": 478, "bond_Å": {"r²SCAN+rVV10": 2.026}, "force_constant_eV_per_Å2": 19.3}, {"assignment": "Hf–N stretch of N on two C and Hf", "at": "N137", "share_percent": 39, "mixed_with": "skeletal bend at N on two C and Hf (29%)", "modes": 1, "harmonic_per_cm": {"r²SCAN+rVV10": 496}, "harmonic_with_D_per_cm": 439, "bond_Å": {"r²SCAN+rVV10": 2.118}, "force_constant_eV_per_Å2": 12.2}, {"assignment": "torsion of CH₃ on N", "at": "C129 C147", "share_percent": 30, "mixed_with": "skeletal bend at Hf on three N and O (26%); skeletal bend at N on two C and Hf (17%)", "coupling_percent": 7, "modes": 1, "harmonic_per_cm": {"r²SCAN+rVV10": 305}, "harmonic_with_D_per_cm": 266, "normal_intensity_km_per_mol": {"r²SCAN+rVV10": 0.7}, "lower_modes": "Nearly all of the intensity with this assignment is in modes under 300 cm⁻¹, which aren't given."}], "strongest_left_out_for_their_coupling": ["skeletal bend at N on two C and Hf", "skeletal bend at Si on four O", "skeletal bend at Al on four O", "Al–O stretch of O on Al and Si", "Hf–O stretch of O on Al and Hf", "Al–O stretch of OH on Al and Si"]}, "difference_spectrum": {"about": "r²SCAN+rVV10's harmonic spectrum of the moving groups alone, after the step less before, for a field along the normal, with Gaussian lines 20 cm⁻¹ wide at half height. These are its largest peaks above 1030 cm⁻¹ that come from the bands given, each as the km/mol of one line of the same height. A band that only shifts makes a loss beside a gain, though one of the two can be too low or too weak to be listed. Gases aren't included. Nor are any groups that were held, whose intensities can change by as much or more, as an adsorbate screens or turns them.", "peaks": [{"per_cm": 3894, "mostly": "O–H stretch of OH on Al"}, {"per_cm": 3773, "mostly": "O–H stretch of weakly hydrogen-bonded OH on Si"}, {"per_cm": 3226, "mostly": "O–H stretch of hydrogen-bonded OH on Si"}, {"per_cm": 3160, "mostly": "O–H stretch of hydrogen-bonded OH on Si"}, {"per_cm": 3029, "gain": 37, "mostly": "antisymmetric C–H stretch of CH₃ on N"}, {"per_cm": 3001, "gain": 56, "mostly": "antisymmetric C–H stretch of CH₃ on N"}, {"per_cm": 2939, "gain": 140, "mostly": "symmetric C–H stretch of CH₃ on N"}, {"per_cm": 2020, "mostly": "O–H stretch of hydrogen-bonded OH on Si"}, {"per_cm": 1280, "mostly": "rock of CH₃ on N"}, {"per_cm": 1225, "mostly": "bend of OH on Al and Si"}, {"per_cm": 1146, "mostly": "bend of OH on Al and Si"}, {"per_cm": 1106, "mostly": "Si–O stretch of O on Al and Si"}]}, "notes": ["rev-vdW-DF2 gives no values after the step. It relaxed to another structure than r²SCAN+rVV10's, in which H115–N137 and O97–H101 formed, and H101–O104 and O97–H115 parted.", "PBEsol gives no values after the step. It relaxed to another structure than r²SCAN+rVV10's, in which H115–N137 and O97–H101 formed, and H101–O104 and O97–H115 parted."], "run_times": ["r²SCAN+rVV10 relaxation in VASP, after a rough warm-up in PBEsol, 2 runs (116 to 143 atoms): 1,113 to 1,228 s each on 32 vCPUs (AMD EPYC).", "r²SCAN+rVV10 force constants and dipole derivatives by finite differences in VASP, after a rough warm-up in PBEsol, 23 runs (116 to 143 atoms): 1,477 to 15,011 s each on 32 vCPUs (AMD EPYC, Intel Xeon).", "rev-vdW-DF2 relaxation in VASP, after a rough warm-up in PBEsol, 3 runs (116 to 143 atoms): 1,505 to 9,971 s each on 16 vCPUs (AMD EPYC).", "rev-vdW-DF2 force constants and dipole derivatives by finite differences in VASP, after a rough warm-up in PBEsol, 16 runs (116 to 143 atoms): 1,021 to 10,345 s each on 16 vCPUs (AMD EPYC, Intel Xeon).", "PBEsol relaxation in VASP, after a rough warm-up in PBEsol, 3 runs (116 to 143 atoms): 1,278 to 5,116 s each on 16 vCPUs (AMD EPYC).", "PBEsol force constants and dipole derivatives by finite differences in VASP, after a rough warm-up in PBEsol, 16 runs (116 to 143 atoms): 516 to 5,492 s each on 16 vCPUs (AMD EPYC, Intel Xeon).", "PBEsol Born charges by perturbation theory in VASP, after a rough warm-up in PBEsol, 2 runs (116 to 143 atoms): 2,988 to 5,963 s each on 16 vCPUs (AMD EPYC).", "PBEsol forces in two fields along the normal in VASP, after a rough warm-up in PBEsol, 2 runs (116 to 143 atoms): 384 to 922 s each on 16 vCPUs (AMD EPYC, Intel Xeon)."]}